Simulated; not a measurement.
{"formula": "Hg3SnO2F6", "space_group": "P-3m1", "property": "orbital make-up of the electronic states", "method": {"name": "r²SCAN+rVV10, with Löwdin's projections of the states", "program": "our DFT code", "known_error": "In our tests on 61 crystals, our DFT code and VASP agreed within 0.05 eV on a centre and 1 point on a share nine times in ten, but another choice of orbitals often changes a share by 10 to 60% of itself, and typically moves a centre by 0.1 eV, or by 0.3 for an early metal's d and 0.7 for a metal's p."}, "notes": ["Our DFT code projects the states on free atoms' orbitals, made orthogonal by Löwdin's method, and our own script averages over energy, so counts and shares are approximate.", "A shell's centre is the mean energy of the middle 80% of its filled states, over all its element's atoms, and its marks are the means around their 10% and 90% points. Its count includes its share of the bonds, so a formally empty shell has one too.", "What a shell has below the lowest energy that is counted, as in the 2s bands of N, O and F, is left out, so its count can be short.", "Energies are from the valence-band top, and states are counted down to −12 eV, or −17 for Hg 5d and Sn 5s. A shell may have gaps between its marks, so its centre is a mean and needn't be a level. Weight in a distant band can pull a mark far out, and the centre too.", "The shares of the highest filled and the lowest empty state are means over any states that are degenerate with them. Those within 0.3 eV can differ, since a flatter band nearby can outweigh that state.", "These states are calculated without spin–orbit coupling, which would split Hg 5d and Sn 5p.", "The remaining notes are on the crystal's structure and ground state.", "The gap of a halide in r²SCAN+rVV10 is typically 25 to 35% too narrow, by our tests."], "caution": "Some of these results are doubtful; see the notes after them.", "values": {"filled_shells": {"Hg 5d": {"electrons_per_atom": 9.8, "centre_eV": -4.34, "lower_mark_eV": -5.9, "upper_mark_eV": -2.0}, "Sn 5s": {"electrons_per_atom": 0.5, "centre_eV": -6.87, "lower_mark_eV": -7.1, "upper_mark_eV": -4.4}, "Sn 5p": {"electrons_per_atom": 0.7, "centre_eV": -4.16, "lower_mark_eV": -5.4, "upper_mark_eV": -2.3}, "O 2p": {"electrons_per_atom": 5.1, "centre_eV": -2.39, "lower_mark_eV": -6.4, "upper_mark_eV": -0.3}, "F 2p": {"electrons_per_atom": 5.7, "centre_eV": -2.96, "lower_mark_eV": -5.1, "upper_mark_eV": -1.8}}, "shares_within_0.3_eV_of_the_valence_band_top_percent": {"O 2p": 57, "Hg 5d": 20, "F 2p": 10, "the rest": 13}, "shares_within_0.3_eV_of_the_conduction_band_bottom_percent": {"O 2p": 21, "Hg 5d": 10, "Sn 5s": 7, "F 2p": 2, "Sn 5p": 1, "the rest": 60}, "shares_of_the_highest_filled_state_percent": {"O 2p": 59, "Hg 5d": 18, "F 2p": 7, "Sn 5p": 1, "the rest": 17}, "shares_of_the_lowest_empty_state_percent": {"O 2p": 23, "Hg 5d": 11, "Sn 5s": 7, "F 2p": 1, "the rest": 58}}, "structure": {"cell": {"a": 6.842, "c": 5.15}, "sites": [["Hg", "3e", 0.5, 0, 0], ["Sn", "1b", 0, 0, 0.5], ["O", "2d", "1/3", "2/3", 0.1108], ["F", "6i", 0.1367, 0.8633, 0.7186]], "relaxed_in": "r²SCAN+rVV10", "starting_structure": "a calculated one from the Alexandria database"}, "ground_state": {"method": "r²SCAN+rVV10", "program": "our DFT code", "energy_above_hull_meV_per_atom": 0, "magnetic_order": "none"}, "notes_on_the_results": {"notes": ["The rest of the states lies in shells that aren't named, such as most elements' outer s, or in no orbital, as between the atoms. At the conduction-band bottom it is so large that the named shells are a poor description. Most metals' empty p shells aren't projected on, so their neighbours' counts and shares take in part of that weight.", "The remaining notes are on the crystal's structure and ground state.", "The crystal's relaxation began in space group C2/m with 12 atoms in the primitive cell, and ended within 0.03 Å of the higher symmetry of space group P-3m1."]}, "run_times": {"this_property": ["Our DFT code, r²SCAN+rVV10 single point with density of states (12 atoms, 5×5×5 k-mesh, 1,100-point k-mesh for the density of states): 40 s on 16 vCPUs (Intel Xeon)."]}}